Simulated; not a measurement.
{"what": "The passage of one Au atom through monolayer GaSe with one Se vacancy in the upper face.", "series": ["Metals through monolayer GaSe with one Se vacancy in the upper face (the metal changes)", "Au through openings in monolayer GaSe (the opening changes)", "Au through sheets with one chalcogen vacancy in the upper face (the sheet changes)"], "method": "Plane-wave PAW DFT in our DFT code, with a smooth cutoff about 450 eV, Gaussian smearing of 0.01 eV, a dipole correction and a search for lower electronic states at each minimum and top. Structures, and every value that names no other method, are from r²SCAN+rVV10 on Γ alone, at its own lattice constant. The values of HSE06+rVV10, rev-vdW-DF2, RPBE are single points at those structures, and not their own minima or saddles. HSE06's rVV10 has our DFT code's own fitted damping. RPBE has no dispersion. Each value under energies includes the change that r²SCAN+rVV10 gave on a Γ-centred 3×3 k-mesh. The periodic cell is neutral, with one guest, and the sheet free-standing, with no substrate, metal film or field. Energies are static, with no zero-point or thermal terms, and with collinear spin and no spin–orbit coupling.", "search": "The learned potential PET-MAD-S 1.6 proposed the structures: it dropped the atom on up to ten spots of each face (or of one, where they're alike) and put it at 16 random places in the sheet, all within 2.8 Å of the defect's middle, and relaxed 6 ways through, of which 3 had their minima relaxed in DFT. The minima and tops given here were then relaxed in r²SCAN+rVV10, with every atom free and the cell fixed, the tops by a climbing elastic band. The atom was also dropped into the widest channel in r²SCAN+rVV10 itself. The path is the lowest over all those hops, which may be joined through copies by symmetry. Hops that looked far lower than the highest weren't climbed. No path was tried on which the atom stays behind in place of one of the sheet's, so a lower route may exist.", "lab_check": "The barriers are unchecked, as we found no measured one for a metal's passage through a known opening. Against related measurements, mostly on supported sheets or bulk crystals, r²SCAN+rVV10 missed two of our marks. Taking a top under the free atom's energy plus 0.3 eV as passable, it gave 4 of 5 reported outcomes (3 of them inferred with DFT's help), but not the only one that was blocked, Au at bilayer silica. For K on graphene it gave a binding 46% (0.46 eV) stronger, and a height just over 7% lower, than those on graphite, against marks of 25% and 7%. It met our marks on 6 bond lengths in graphene's holes (1.2% off on average; 4 are EXAFS fits of N-doped carbon powders) and on adatoms' sites and magnetism (5 of 6 right, but not Co's site).", "known_errors": "The search can miss a lower path or minimum. A second one, with other random starts and twice the effort, moved 5 of 58 random cases' barriers by over 0.1 eV: one down by 0.4 eV (53%), and four up by 8 to 14%. Another learned potential led DFT to a barrier over 0.1 eV lower in 2 of 27 (by 4 to 5%), and to such a deeper minimum in 1 of 28 (by 7% of its binding). Cells about twice as large moved 10 barriers by 0.05 eV on average (1.5% of their mean, but 45% of the smallest), and their binding energies by up to 7%, though the cases that depend most on the k-mesh weren't among them. In 4 cases VASP, on the same structures, differed by up to 0.02 eV in the barrier (at most 8%) and up to 0.13 eV in the binding energy (29% of that one).", "definitions": "A minimum counts if the guest has pulled none of the sheet's atoms from its place and lies within 3.6 Å of the defect's axis, or else only where no other was found. A landing is the lowest such one that an atom dropped from that side relaxed into, which can lie within the sheet, or at which the proposed paths stopped at over 2.9 Å from the middle on that side, if the way from there has the same top. A barrier is the path's top over that landing, so it leaves out the energy to get away again afterwards. The binding energy is the free atom's and the empty sheet's, less that of the deepest minimum that counts, which needn't lie on the path. A height is over the sheet's middle plane, as that lies about the atom. The solid metal is fcc Au. An atom is out of its place if it has lost over half of its bonds or, except at a landing, if the guest has taken its site. Such exchanges weren't searched for, and can lie much deeper.", "empty_sheet": {"cell": "Ga32Se31", "unstrained_lattice_constant_A": 3.751, "faces_are_alike": false, "widest_straight_channel_radius_to_the_nuclei_A": 2.03, "cell_moment_muB": {"r²SCAN+rVV10": 0.0, "HSE06+rVV10": 0.0, "rev-vdW-DF2": 0.0, "RPBE": 0.0}, "highest_filled_and_lowest_empty_level_from_the_upper_vacuum_eV": {"r²SCAN+rVV10": [-5.81, -3.96], "HSE06+rVV10": [-6.02, -3.8]}, "about": "This is the lowest form that was found from starts near the plain cut. One whose atoms have hopped to other sites could be lower.", "largest_move_as_the_opening_relaxed_A": 0.32}, "free_atom_moment_muB": {"r²SCAN+rVV10": 1.0, "HSE06+rVV10": 1.0, "rev-vdW-DF2": 1.0, "RPBE": 1.0}, "outcome": "The highest hop stays outside the sheet, on one face, so the crossing itself is easier than the barrier.", "energies": {"barrier_from_above_eV": {"r²SCAN+rVV10": 3.01, "HSE06+rVV10": 2.76, "rev-vdW-DF2": 2.5, "RPBE": 2.35}, "barrier_from_below_eV": {"r²SCAN+rVV10": 0.21, "HSE06+rVV10": 0.19, "rev-vdW-DF2": 0.32, "RPBE": 0.47}, "binding_energy_eV": {"r²SCAN+rVV10": 3.72, "HSE06+rVV10": 3.35, "rev-vdW-DF2": 3.08, "RPBE": 2.16}, "top_over_the_free_atom_eV": {"r²SCAN+rVV10": -0.72, "HSE06+rVV10": -0.59, "rev-vdW-DF2": -0.57, "RPBE": 0.19}, "deepest_minimum_over_the_solid_metal_eV": {"r²SCAN+rVV10": 0.09}, "top_over_the_solid_metal_eV": {"r²SCAN+rVV10": 3.1}, "deepest_minimum_over_an_adatom_on_the_perfect_sheet_eV": {"r²SCAN+rVV10": -2.8, "HSE06+rVV10": -2.57, "rev-vdW-DF2": -2.2, "RPBE": -1.91}, "top_over_an_adatom_on_the_perfect_sheet_eV": {"r²SCAN+rVV10": 0.2, "HSE06+rVV10": 0.19, "rev-vdW-DF2": 0.3, "RPBE": 0.44}}, "agreement": {"barrier_from_above": "The 4 functionals span 0.66 eV (22% of r²SCAN+rVV10's value), and agree on the sign.", "binding_energy": "The 4 functionals span 1.56 eV (42% of r²SCAN+rVV10's value), and agree on the sign.", "top_over_the_free_atom": "The 4 functionals span 0.91 eV (126% of r²SCAN+rVV10's value), and differ in sign."}, "rates": {"about": "log₁₀ of the passages a second of an atom at the upper landing, by Arrhenius's law with an assumed, and not calculated, attempt frequency of 10¹³ per second. It leaves out getting away on the far side, and the atom's leaving by easier ways.", "at_100_C": {"r²SCAN+rVV10": -27.7, "HSE06+rVV10": -24.3, "rev-vdW-DF2": -20.8, "RPBE": -18.7, "spread_in_decades": 8.9}, "at_400_C": {"r²SCAN+rVV10": -9.5, "HSE06+rVV10": -7.7, "rev-vdW-DF2": -5.7, "RPBE": -4.6, "spread_in_decades": 4.9}}, "landing_from_above": {"height_A": 2.16, "nearest_neighbours_A": {"Ga": [2.46, 2.47, 2.47]}, "guest_hirshfeld_moment_muB": 0.25, "guest_bader_charge_e": -0.57, "largest_move_of_a_sheet_atom_A": 0.5, "cell_moment_muB": {"r²SCAN+rVV10": 1.0, "HSE06+rVV10": 1.0, "rev-vdW-DF2": 1.0, "RPBE": 1.0}, "highest_filled_and_lowest_empty_level_from_the_upper_vacuum_eV": {"r²SCAN+rVV10": [-4.43, -3.91], "HSE06+rVV10": [-4.64, -3.81]}}, "landing_from_below": {"height_A": -4.27, "nearest_neighbours_A": {"Se": [2.79, 2.8, 2.99]}, "guest_hirshfeld_moment_muB": 0.55, "guest_bader_charge_e": -0.1, "largest_move_of_a_sheet_atom_A": 0.05, "cell_moment_muB": {"r²SCAN+rVV10": 1.0, "HSE06+rVV10": 1.0, "rev-vdW-DF2": 1.0, "RPBE": 1.0}, "highest_filled_and_lowest_empty_level_from_the_upper_vacuum_eV": {"r²SCAN+rVV10": [-4.9, -4.33], "HSE06+rVV10": [-4.94, -4.1]}}, "top_of_the_path": {"height_A": -3.68, "nearest_neighbours_A": {"Se": [2.45, 2.47], "Ga": [2.67]}, "guest_hirshfeld_moment_muB": 0.01, "guest_bader_charge_e": 0.06, "largest_move_of_a_sheet_atom_A": 0.37, "cell_moment_muB": {"r²SCAN+rVV10": 1.0, "HSE06+rVV10": 1.0, "rev-vdW-DF2": 1.0, "RPBE": 1.0}, "highest_filled_and_lowest_empty_level_from_the_upper_vacuum_eV": {"r²SCAN+rVV10": [-4.94, -4.48], "HSE06+rVV10": [-5.07, -4.34]}, "energy_of_bending_the_sheet_alone_eV": 0.96}, "path": {"about": "From above to below, in r²SCAN+rVV10, without the finer mesh. Energies count from the landing from above, and the images' include the smearing's entropy.", "steps": [{"minimum_eV": 0.0, "height_A": 2.16, "nearest_neighbours_A": {"Ga": [2.46, 2.47, 2.47]}}, {"hop": "climbed", "top_eV": 2.75, "images_height_A": [2.16, 1.03, 0.36, -0.32, -0.94, -1.25, -1.92, -2.53, -2.84], "images_eV": [0.0, 0.36, 0.66, 1.53, 2.37, 2.39, 2.75, 2.56, 2.45], "images_cell_moment_muB": [1.0, 1.0, 1.0, 1.0, 1.0, 1.0, 1.0, 1.0, 1.0]}, {"minimum_eV": 2.45, "height_A": -2.84, "nearest_neighbours_A": {"Se": [2.39, 2.4], "Ga": [2.51]}}, {"hop": "climbed", "top_eV": 3.09, "images_height_A": [-2.84, -2.98, -3.28, -3.68, -4.3, -4.27], "images_eV": [2.45, 2.52, 2.77, 3.09, 2.77, 2.68], "images_cell_moment_muB": [1.0, 1.0, 1.0, 1.0, 1.0, 1.0]}, {"minimum_eV": 2.68, "height_A": -4.27, "nearest_neighbours_A": {"Se": [2.79, 2.8, 2.99]}}], "crosses_this_far_from_the_axis_A": 0.7, "higher_paths_tops_eV": [3.16, 3.26]}, "structures": {"about": "Cartesian positions in Å, from r²SCAN+rVV10, of the guest and of 24 of the sheet's atoms about its way.", "cell": [[15.003, 0.0, 0.0], [-7.501, 12.993, 0.0], [0.0, 0.0, 19.0]], "empty": ["Ga -1.61 0.93 1.16", "Ga -1.81 1.04 -1.29", "Se 0.00 0.00 -2.59", "Se -1.82 3.13 2.33", "Se -1.87 3.25 -2.37", "Ga 0.00 -1.85 1.16", "Ga 0.00 -2.09 -1.29", "Se 1.80 -3.14 2.33", "Se 1.88 -3.25 -2.37", "Ga 1.61 0.93 1.16", "Ga 1.81 1.04 -1.29", "Se 3.62 0.01 2.33", "Se 3.75 -0.01 -2.37", "Se 1.82 3.13 2.33", "Se 1.87 3.25 -2.37", "Ga 3.75 -2.16 1.22", "Ga 3.76 -2.17 -1.21", "Se -3.62 0.01 2.33", "Se -3.75 -0.01 -2.37", "Ga -1.85 -5.37 1.24", "Ga -3.75 -2.16 1.22", "Ga -3.76 -2.17 -1.21", "Se -1.80 -3.14 2.33", "Se -1.88 -3.25 -2.37"], "landing_from_above": ["Au 0.00 -0.07 2.18", "Ga -1.84 1.25 1.17", "Ga -1.87 1.10 -1.25", "Se 0.00 -0.06 -2.32", "Se -1.88 3.34 2.43", "Se -1.86 3.27 -2.41", "Ga 0.00 -2.35 1.25", "Ga 0.00 -2.27 -1.19", "Se 1.91 -3.34 2.41", "Se 1.89 -3.28 -2.41", "Ga 1.83 1.24 1.17", "Ga 1.87 1.10 -1.25", "Se 3.65 0.02 2.37", "Se 3.75 -0.01 -2.38", "Se 1.88 3.33 2.42", "Se 1.86 3.27 -2.40", "Ga 3.70 -2.16 1.22", "Ga 3.73 -2.17 -1.22", "Se -3.64 0.02 2.37", "Se -3.75 -0.01 -2.38", "Ga -1.88 -5.45 1.20", "Ga -3.70 -2.16 1.22", "Ga -3.73 -2.17 -1.22", "Se -1.91 -3.34 2.41", "Se -1.89 -3.28 -2.41"], "landing_from_below": ["Au -2.13 -1.24 -4.32", "Ga -1.60 0.91 1.16", "Ga -1.80 1.05 -1.29", "Se -0.01 -0.01 -2.61", "Se -1.81 3.12 2.32", "Se -1.87 3.25 -2.37", "Ga -0.01 -1.84 1.16", "Ga 0.01 -2.09 -1.29", "Se 1.79 -3.13 2.32", "Se 1.88 -3.25 -2.37", "Ga 1.65 0.95 1.15", "Ga 1.81 1.05 -1.31", "Se 3.63 0.01 2.34", "Se 3.76 0.00 -2.37", "Se 1.82 3.14 2.34", "Se 1.88 3.26 -2.37", "Ga 3.74 -2.16 1.21", "Ga 3.76 -2.17 -1.21", "Se -3.62 0.01 2.32", "Se -3.74 -0.02 -2.38", "Ga -1.85 -5.38 1.24", "Ga -3.75 -2.17 1.22", "Ga -3.78 -2.18 -1.21", "Se -1.80 -3.14 2.32", "Se -1.89 -3.23 -2.38"], "top_of_the_path": ["Au -0.89 -1.76 -3.68", "Ga -1.29 0.74 1.21", "Ga -1.77 1.06 -1.19", "Se 0.08 0.24 -2.66", "Se -1.77 3.08 2.31", "Se -1.87 3.25 -2.32", "Ga -0.25 -1.77 1.25", "Ga 0.05 -2.09 -1.20", "Se 1.70 -3.08 2.26", "Se 1.88 -3.26 -2.39", "Ga 1.54 1.12 1.16", "Ga 2.01 1.14 -1.29", "Se 3.57 0.07 2.27", "Se 3.84 -0.01 -2.45", "Se 1.87 3.26 2.37", "Se 1.90 3.31 -2.44", "Ga 3.66 -2.11 1.18", "Ga 3.76 -2.15 -1.24", "Se -3.57 0.00 2.33", "Se -3.68 -0.03 -2.33", "Ga -1.88 -5.45 1.24", "Ga -3.82 -2.17 1.29", "Ga -3.87 -2.16 -1.14", "Se -1.92 -3.27 2.34", "Se -2.02 -3.39 -2.22"]}, "run_times": ["relaxation with r²SCAN+rVV10 in our DFT code (4 atoms): 10 s on 8 vCPUs (AMD EPYC).", "starting structures, relaxed by the learned potential PET-MAD-S 1.6 (63 atoms): 33 s on 4 vCPUs (AMD EPYC).", "r²SCAN+rVV10 relaxations in our DFT code, with searches for lower electronic states, 27 runs (63 to 64 atoms): 45 to 335 s each on 16 vCPUs (AMD EPYC, Intel Xeon).", "a search for resting places and paths, by the learned potential PET-MAD-S 1.6 (64 atoms): 1,281 s on 8 vCPUs (AMD EPYC).", "r²SCAN+rVV10 climbing elastic band in our DFT code, with a search for lower electronic states at its top, 9 runs (64 atoms): 570 to 1,545 s each on 16 vCPUs (AMD EPYC, Intel Xeon).", "single points in our DFT code, with searches for lower electronic states, by r²SCAN+rVV10, rev-vdW-DF2, RPBE, 5 runs (1 to 64 atoms): 32 to 487 s each on 16 vCPUs (AMD EPYC, Intel Xeon).", "HSE06+rVV10 single point in our DFT code, started from r²SCAN+rVV10's, with searches for lower electronic states, 5 runs (1 to 64 atoms): 14 to 31 s each on one H200.", "single points in our DFT code, with searches for lower electronic states, by r²SCAN+rVV10 (63 atoms): 41 s on 16 vCPUs (AMD EPYC).", "r²SCAN+rVV10 relaxation of the solid metal in our DFT code (1 atoms): 7 s on 8 vCPUs (AMD EPYC)."]}